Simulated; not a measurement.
{"formula": "Ac2TiN3H", "space_group": "Immm", "property": "orbital make-up of the electronic states", "method": {"name": "r²SCAN, with Löwdin's projections of the states", "program": "our DFT code", "known_error": "In our tests on 61 crystals, our DFT code and VASP agreed within 0.05 eV on a centre and 1 point on a share nine times in ten, but another choice of orbitals often changes a share by 10 to 60% of itself, and typically moves a centre by 0.1 eV, or by 0.3 for an early metal's d and 0.7 for a metal's p."}, "notes": ["Our DFT code projects the states on free atoms' orbitals, made orthogonal by Löwdin's method, and our own script averages over energy, so counts and shares are approximate.", "A shell's centre is the mean energy of the middle 80% of its filled states, over all its element's atoms, and its marks are the means around their 10% and 90% points. Its count includes its share of the bonds, so a formally empty shell has one too.", "What a shell has below the lowest energy that is counted, as in the 2s bands of N, O and F, is left out, so its count can be short.", "Energies are from the valence-band top, and states are counted down to −12 eV. A shell may have gaps between its marks, so its centre is a mean and needn't be a level. Weight in a distant band can pull a mark far out, and the centre too.", "The shares of the highest filled and the lowest empty state are means over any states that are degenerate with them. Those within 0.3 eV can differ, since a flatter band nearby can outweigh that state.", "The rest of the states lies in shells that aren't named, such as most elements' outer s, or in no orbital, as between the atoms. Most metals' empty p shells aren't projected on, so their neighbours' counts and shares take in part of that weight.", "The d shell of Ac is wide enough to take in part of the neighbours' states, so its weight in the filled states can be too high.", "The f shell of Ac is empty in the free atom, so its count is mixed in from other states, and its weight in the filled states depends much on the projection.", "r²SCAN puts the empty f levels of Ac too low, so their share of the lowest empty states can be too high.", "The values leave out spin–orbit coupling."], "caution": "The crystal's structure or ground state is in some doubt; see the notes after the results.", "values": {"filled_shells": {"Ac 6d": {"electrons_per_atom": 1.4, "centre_eV": -2.49, "lower_mark_eV": -6.5, "upper_mark_eV": -0.8}, "Ac 5f": {"electrons_per_atom": 0.4, "centre_eV": -2.21, "lower_mark_eV": -7.9, "upper_mark_eV": -0.5}, "Ti 3d": {"electrons_per_atom": 2.3, "centre_eV": -2.81, "lower_mark_eV": -5.0, "upper_mark_eV": -1.4}, "N 2p": {"electrons_per_atom": 4.0, "centre_eV": -1.94, "lower_mark_eV": -3.5, "upper_mark_eV": -0.6}, "H 1s": {"electrons_per_atom": 1.1, "centre_eV": -5.13, "lower_mark_eV": -5.9, "upper_mark_eV": -3.1}}, "shares_within_0.3_eV_of_the_valence_band_top_percent": {"N 2p": 84, "Ac 6d": 4, "Ac 5f": 4, "Ti 3d": 3, "the rest": 5}, "shares_within_0.3_eV_of_the_conduction_band_bottom_percent": {"Ti 3d": 75, "Ac 6d": 13, "N 2p": 7, "Ac 5f": 4, "H 1s": 1, "the rest": 2}, "shares_of_the_highest_filled_state_percent": {"N 2p": 90, "Ac 5f": 3, "Ac 6d": 2, "the rest": 5}, "shares_of_the_lowest_empty_state_percent": {"Ti 3d": 79, "Ac 6d": 16, "Ac 5f": 3, "the rest": 2}}, "structure": {"cell": {"a": 3.836, "b": 4.064, "c": 13.413}, "sites": [["Ac", "4i", 0, 0, 0.3532], ["Ti", "2a", 0, 0, 0], ["N", "2d", 0.5, 0, 0.5], ["N", "4i", 0, 0, 0.1547], ["H", "2b", 0, 0.5, 0.5]], "relaxed_in": "r²SCAN", "starting_structure": "a calculated one from the Alexandria database"}, "ground_state": {"method": "r²SCAN", "program": "our DFT code", "energy_above_hull_meV_per_atom": 4, "magnetic_order": "none"}, "notes_on_the_results": {"notes": ["The remaining notes are on the crystal's structure and ground state.", "In r²SCAN, a gap as narrow as this crystal's is often half the real one, or less."]}, "run_times": {"this_property": ["Our DFT code, r²SCAN single point with density of states (7 atoms, 8×8×8 k-mesh, 15×15×15 k-mesh for the density of states): 32 s on 16 vCPUs (Intel Xeon)."]}}